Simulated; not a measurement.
{"formula": "USbS", "space_group": "P4/nmm", "property": "magnetic ground state among collinear orders", "method": {"name": "r²SCAN", "program": "dft", "known_error": "On compounds of Ce, Yb and the actinides in our tests, it told rightly whether a magnet has a net moment or is an antiferromagnet in 29 of 41, and gave moments to 30 of 43 that have no magnetic order."}, "notes": ["The moments are spins alone, and a site's is that within a sphere whose radius is about 0.4 of its atom's shortest bond.", "The values with spin–orbit coupling rest on a further run, with no atom moved and the spins started along c. All the others leave it out.", "The polarisation is averaged over about 0.1 eV.", "A partly filled 5f shell has several states in r²SCAN, and a calculation can end in one that is up to 0.1 eV per atom above the lowest, with another gap and another ranking of the magnetic orders. In our tests, r²SCAN's volumes for metals with moments on uranium ran from 4% too small to 7% too large.", "The moments on uranium are the spins alone, without the orbital moment, which opposes the spin and is usually as large or larger. The real moments on uranium, and their order, may be quite different, and in many such metals they vanish.", "DFT can miss strong correlation in the 5f bands of uranium, so the real states at the Fermi level may be quite different.", "r²SCAN can give a metal moments that are too large, or that the real one lacks, and can choose the wrong order."], "caution": "Some of these results are doubtful; see the notes after them.", "values": {"magnetic_order": "ferromagnetic", "kind_of_order_is_decided_in_this_method": false, "net_moment_μB_per_formula_unit": 2.83, "magnetisation_T": 0.44, "site_moments_μB": {"U": 2.54, "Sb": -0.04, "S": -0.04}, "spin_polarisation_at_fermi_level_percent": 73, "with_spin_orbit": {"sizes_of_spin_moments_μB": {"U": 2.38}, "net_spin_moment_μB_per_formula_unit": 2.68}, "without_it_on_the_same_k_points": {"sizes_of_spin_moments_μB": {"U": 2.53}, "net_spin_moment_μB_per_formula_unit": 2.83}, "list_of_orders": [{"order": "parallel spins", "energy_meV_per_magnetic_atom": 0}, {"order": "spins opposed in none of the U–U pairs at 4.13 Å, all at 4.52 Å, none at 5.84 Å and none at 6.00 Å", "energy_meV_per_magnetic_atom": 1.4}, {"order": "spins opposed in none of the U–U pairs at 4.13 Å, none at 4.52 Å, none at 5.84 Å and all at 6.00 Å", "energy_meV_per_magnetic_atom": 13.0}, {"order": "spins opposed in half of the U–U pairs at 4.13 Å, 1/4 at 4.52 Å, half at 5.84 Å and 1/4 at 6.00 Å", "energy_meV_per_magnetic_atom": 13.5}, {"order": "spins opposed in half of the U–U pairs at 4.13 Å, half at 4.52 Å, all at 5.84 Å and half at 6.00 Å", "energy_meV_per_magnetic_atom": 13.5}]}, "structure": {"origin_choice": 2, "cell": {"a": 4.13, "c": 8.695}, "sites": [["U", "2c", 0.25, 0.25, 0.3016], ["Sb", "2a", 0.75, 0.25, 0], ["S", "2c", 0.25, 0.25, 0.6278]], "relaxed_in": "r²SCAN", "starting_structure": "a calculated one from the Materials Project"}, "ground_state": {"method": "r²SCAN", "program": "dft", "energy_above_hull_meV_per_atom": 0}, "notes_on_the_results": {"notes": ["By their coarse meshes of k-points, the list's energies can be several meV off.", "The magnetic order is undecided, since the lowest states are too close to rank with confidence. One of them has opposed spins and no net moment, and the values are for another. The pairs that S bridges at over 140° are U–S–U at 5.84 Å (156°).", "This is the lowest state found from eight collinear starts. The list's distances and energies, per U, are from rougher runs with fewer k-points, on the structure relaxed from parallel spins. With the two compared states relaxed and with the full k-points, the best other state lies 0.8 meV per U higher. The list leaves out further states, from +16.9 up."]}}